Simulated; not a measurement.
{"formula": "CdZnTe2", "space_group": "P3m1", "property": "Seebeck coefficient against doping and temperature", "of": {"carriers": "electrons"}, "method": {"name": "Boltzmann equation at a constant relaxation time, on r²SCAN's bands with spin–orbit coupling and without rVV10", "program": "The DFT code and BoltzTraP2 26.3.1"}, "notes": ["BoltzTraP2 interpolated the bands from 86 k-points that symmetry leaves distinct, and misses further points near the edges by about 1 meV.", "Each mass is that of one parabolic band with as many electrons and the same conductivity or Seebeck coefficient.", "The values without an axis are for grains of all orientations side by side.", "While one sign of carrier conducts, the coefficient depends on how the relaxation time changes with energy, and not on its length. The second set of values has scattering in proportion to the density of states, which in doped crystals missed measurements by more, nearly always falling short, and sometimes had the wrong sign.", "Doping only moves the Fermi level in the static crystal's bands, which is crude at 10²¹ per cm³. Phonon drag and polarons are left out, and whether the crystal can be so doped or so heated isn't calculated.", "The remaining notes are on the crystal's structure and ground state.", "The gap in r²SCAN+rVV10 is typically 20 to 30% too narrow, by our tests.", "With spin–orbit coupling a gap in r²SCAN+rVV10 is usually too narrow, so it needn't be nearer the real one than the gap without."], "caution": "Some of these results are doubtful; see the notes after them.", "structure": {"cell": {"a": 4.434, "c": 7.355}, "sites": [["Cd", "1a", 0, 0, 0], ["Zn", "1b", "1/3", "2/3", 0.4924], ["Te", "1a", 0, 0, 0.3819], ["Te", "1b", "1/3", "2/3", 0.8508]], "relaxed_in": "r²SCAN+rVV10", "starting_structure": "a calculated one from the Alexandria database"}, "values": {"net_doping_per_cm3": [1e+18, 1e+19, 1e+20, 1e+21], "seebeck_coefficient_microvolt_per_K": {"300 K": [-215, -73, -24, null], "600 K": [-306, -134, -49, null], "900 K": [-366, -184, -78, null]}, "seebeck_coefficient_with_scattering_by_density_of_states_microvolt_per_K": {"300 K": [-164, -37, 2, null], "600 K": [-245, -79, 1, null], "900 K": [-297, -116, -4, null]}, "seebeck_coefficient_by_axis_microvolt_per_K": {"a": {"300 K": [-216, -74, -26, null], "600 K": [-308, -137, -54, null], "900 K": [-370, -189, -85, null]}, "c": {"300 K": [-212, -70, -15, null], "600 K": [-300, -127, -32, null], "900 K": [-355, -172, -54, null]}}, "conductivity_over_relaxation_time_1e18_per_ohm_m_s": {"300 K": [0.24, 2.1, 12, null], "600 K": [0.21, 1.9, 12, null], "900 K": [0.19, 1.8, 12, null]}, "conductivity_over_relaxation_time_by_axis_1e18_per_ohm_m_s": {"a": {"300 K": [0.25, 2.2, 14, null], "600 K": [0.22, 2.0, 14, null], "900 K": [0.2, 1.9, 14, null]}, "c": {"300 K": [0.22, 1.9, 8.7, null], "600 K": [0.19, 1.7, 8.4, null], "900 K": [0.17, 1.5, 7.9, null]}}, "undoped_seebeck_coefficient_microvolt_per_K": {"600 K": -571, "900 K": -398}, "undoped_seebeck_coefficient_with_scattering_by_density_of_states_microvolt_per_K": {"600 K": -848, "900 K": -576}, "undoped_seebeck_coefficient_by_axis_microvolt_per_K": {"a": {"600 K": -508, "900 K": -371}, "c": {"600 K": -738, "900 K": -470}}, "undoped_conductivity_over_relaxation_time_1e18_per_ohm_m_s": {"600 K": 0.00013, "900 K": 0.0066}, "undoped_conductivity_over_relaxation_time_by_axis_1e18_per_ohm_m_s": {"a": {"600 K": 0.00014, "900 K": 0.0072}, "c": {"600 K": 0.00011, "900 K": 0.0055}}, "undoped_carriers_of_each_sign_per_cm3": {"600 K": 500000000000000.0, "900 K": 2.8e+16}, "fermi_level_above_the_conduction_band_bottom_eV": {"300 K": [0.01, 0.14, 0.48, null], "600 K": [-0.05, 0.12, 0.47, null], "900 K": [-0.13, 0.08, 0.45, null]}, "conductivity_mass_in_electron_masses": {"300 K": [0.12, 0.14, 0.23, null], "600 K": [0.13, 0.15, 0.23, null], "900 K": [0.15, 0.16, 0.24, null]}, "seebeck_mass_in_electron_masses": {"300 K": [0.11, 0.12, 0.17, null], "600 K": [0.11, 0.12, 0.18, null], "900 K": [0.12, 0.13, 0.19, null]}, "highest_power_factor_over_relaxation_time_1e10_W_per_m_K2_s": {"300 K": 1.3, "600 K": 3.5, "900 K": 7.8}, "doping_at_that_power_factor_per_cm3": {"300 K": 3e+18, "600 K": 1e+19, "900 K": 1e+20}, "seebeck_coefficient_at_that_power_factor_microvolt_per_K": {"300 K": -138, "600 K": -134, "900 K": -75}, "with_a_coefficient_of_at_least_100_microvolt_per_K": {"highest_power_factor_over_relaxation_time_1e10_W_per_m_K2_s": {"900 K": 6.5}, "doping_at_that_power_factor_per_cm3": {"900 K": 4e+19}, "seebeck_coefficient_at_that_power_factor_microvolt_per_K": {"900 K": -101}}, "gap_of_these_bands_eV": 1.01}, "ground_state": {"method": "r²SCAN+rVV10", "program": "dft", "energy_above_hull_meV_per_atom": 25, "magnetic_order": "none"}, "notes_on_the_results": {"notes": ["The bands have a gap of 1.01 eV, against a gap of 1.28 eV without spin–orbit coupling.", "Within 0.3 eV of their bottom, the conduction bands have minima at Γ (one valley).", "The undoped values hang on the gap, and the coefficient above all on the assumption that electrons and holes have the same relaxation time. At 600 and 900 K they hold only for a perfect crystal, since a real one's defects can outnumber so few carriers. At 600 K the coefficient can be tens of μV/K off, since the sums count no state over 18 kT from the Fermi level. At 300 K the gap is too wide for the sums to give them.", "A null Seebeck coefficient at one doping is where the Fermi level would lie over 0.5 eV beyond the gap, which wasn't calculated.", "The highest power factor is sought among the dopings of 10¹⁷ to 10²¹ per cm³ that give the coefficient the carriers' own sign, and leave the Fermi level within 0.5 eV of the gap. At 900 K it is still rising at one of those limits. At 900 K its coefficient is under 100 μV/K in size, so the carriers' own conduction of heat would leave a poor thermoelectric.", "The remaining notes are on the crystal's structure and ground state.", "Another structure of this formula, one from the Materials Project in space group I-42d, lies 22 meV per atom below the crystal."], "on_the_method": {"known_error": "In our only tests with gaps over 1 eV in r²SCAN, on three oxides and TiCoSb, whose gaps reach 2.2 eV, it fell short of all 14 measured coefficients, typically by a third."}}, "run_times": {"this_property": ["r²SCAN single point, 2 runs (4 atoms): 3 s (75 k-points) and 6 s (375 k-points) on 4 vCPUs (AMD EPYC).", "r²SCAN single point with band energies, 2 runs (4 atoms, 75 k-points): 4 s (bands at 7 k-points) and 7 s (bands at 68 k-points) on 4 vCPUs (AMD EPYC).", "r²SCAN+SOC single point with band energies, 4 runs (4 atoms, 75 k-points): from 10 s (bands at 6 k-points) to 21 s (bands at 18 k-points) on 4 vCPUs (AMD EPYC), summing to 70 s.", "BoltzTraP2, band interpolation and Boltzmann transport (4 atoms, 12 bands, 86 irreducible k-points): 15 s on 4 vCPUs (Intel Xeon).", "BoltzTraP2, band interpolation and search for valleys (4 atoms, 12 bands, 86 irreducible k-points): 11 s on 4 vCPUs (Intel Xeon).", "Together these used 7.7 vCPU-minutes."]}}